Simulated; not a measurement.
{"material": "amorphous SiO₂/largely crystalline HfO₂ with an oxide layer of 75% Dy and 25% Ti", "family": "dipole layers between amorphous silica and largely crystalline hafnia", "design": {"dopant": "Dy", "codopant": "Ti", "share": 25}, "added_cations_1e14_per_cm2": {"Dy": 5.44, "Ti": 1.81}, "method": "Learned potentials made this structure. NEP89 quenched the two films, and PET-MAD relaxed them, and then, with every mass set to 25 u, melted the middle of the stack at 5000 K, held it at 3200 K for 4.5 ps, cooled it to 1400 K in 9 ps and then to 100 K, and relaxed it. r²SCAN in our DFT code at 500 eV (PAW, Γ point, dipole correction) then relaxed it for up to 12 steps, towards 0.12 eV/Å. Atoms tagged 0 stayed where the potentials put them, and those tagged 2 moved as one body. The undoped stacks' and crystalline oxides' values were calculated beforehand in our DFT code, with the same PAW files. A threshold shift is the vacuum step of a blank, which is the same stack with a layer of HfO₂, less this stack's. The learned potential is poor for open 4f shells, so it melted Y in place of Dy, and only the DFT relaxation tells the two apart. There Dy is trivalent, with its 4f electrons held in the core, so their levels are left out of the gap.", "check_against_measurements": "This method missed its check: for six elements, differences between mean shifts were 0.32 V off, where 0.25 was allowed and predicting no change gives 0.44. That supports a large change's direction, and not its size. The other quantities are unchecked. Measured with Dy alone, in other stacks: about −0.25 V from a 1 nm cap, of which an unknown share reached the interface (Van Elshocht et al., Journal of Vacuum Science and Technology B 27, 209, 2009). Measured with Ti alone, in other stacks: about +0.25 V for 1 nm of its oxide (Maeng et al., Applied Physics Letters 96, 082905, 2010).", "limits": "There is no silicon channel, gate metal or fixed charge, and the layer was put at the interface by hand. The potentials have no explicit long-range electrostatics. PET-MAD's energies favour large dipoles more than r²SCAN's do, so it probably exaggerates differences between layers. The slab's free faces can set its gap. The melt's height is fixed by an assumed volume for each oxide, which the added thickness mostly repeats.", "note": "This is one small glass. Its step scatters from glass to glass by 0.6 to 1.2 V, depending on the layer, so only the mean of many is a prediction. A state's shares are as our DFT code divides it among the atoms, and another division would give other shares.", "caution": "Some of these results are doubtful; see the notes after them.", "zero_of_the_shifts": "The blank only adds HfO₂ to HfO₂, which should shift nothing, yet its vacuum step lies 0.26 ± 0.05 V from that of the stack with no layer, for an unknown cause. So the zero of these shifts is unsure by about that much, and those from the blank were mostly more negative than the measured ones. This layer's mean shift is negative from the blank and positive from the stack with no layer, so the calculation doesn't show which way it moves a threshold.", "threshold_shift_of_all_cells_V": {"mean": -0.188, "standard_error": 0.069, "cells": 127, "mean_from_the_stack_with_no_layer": 0.077}, "r2SCAN": {"vacuum_step_hafnia_less_silica_eV": -1.049, "slab_gap_eV": 2.744, "highest_filled_state_shares": {"O": 0.93, "Si": 0.01, "Hf": 0.04, "Ti": 0.0, "Dy": 0.01}, "lowest_empty_state_shares": {"O": 0.23, "Si": 0.01, "Hf": 0.02, "Ti": 0.74, "Dy": 0.01}, "threshold_shift_V": 0.022, "largest_force_left_eV_per_angstrom": 0.114, "dopants": {"Dy": {"effective_coordination_number": 5.8, "oxygen_bond_angstrom": 2.291, "share_of_its_oxygens_on_Si": 0.43, "share_of_its_oxygens_on_Hf": 0.5}, "Ti": {"effective_coordination_number": 4.75, "oxygen_bond_angstrom": 1.926, "share_of_its_oxygens_on_Si": 0.44, "share_of_its_oxygens_on_Hf": 0.44}}, "Si_O_Si_bridges": 40, "oxygens_on_one_Si": 15, "O_O_bonds": 0}, "structure_from_the_learned_potentials": {"cell_angstrom": [10.5, 10.5, 29.0], "elements": "O Si O Si O O O O O O Si O Si O O O O Si O Si O O O Si O O Si O O O O Si Si Si O O Si O Si O O O O O O O Si Si Si O Si O Si Si O Si O O O O Si O Si Si O O O O O O Si O O Hf O O O O O O O Hf O O Hf O O Hf Hf Hf Hf O O O O O Hf O O O O O Hf O Hf Hf Hf O Hf O Hf Hf O O O Hf O Hf Hf O O O O Hf O O O O O O Hf O O Hf O O Hf O O Hf Hf O O O O O Ti O Dy O Dy O Dy O O O O O Dy O O Ti Dy Dy O", "tags": "100011000101101101011011100110011111000111001110001001111000010000000100112112122211122211122211212112212121122112112112212212222112221121122211111111111111111111111", "positions_angstrom": [[1.56, 3.793, 9.695], [8.499, 0.38, 6.507], [6.005, 5.307, 8.099], [9.253, 5.872, 7.042], [4.301, 0.867, 12.214], [7.029, 3.506, 9.839], [2.183, 1.842, 8.287], [8.112, 10.235, 7.95], [0.698, 2.908, 6.367], [6.986, 8.739, 9.25], [9.8, 2.844, 7.214], [7.846, 6.992, 10.957], [1.023, 2.281, 9.352], [5.594, 0.103, 7.48], [2.73, 5.928, 10.614], [6.575, 2.193, 12.12], [1.512, 9.627, 7.956], [9.509, 7.315, 11.696], [10.091, 1.973, 8.55], [8.327, 7.835, 9.482], [4.341, 4.047, 9.778], [7.318, 10.379, 5.494], [6.146, 0.687, 9.966], [3.603, 7.216, 10.96], [9.537, 8.19, 13.065], [7.854, 5.862, 6.209], [1.434, 7.113, 6.192], [10.114, 5.891, 11.884], [3.058, 8.332, 9.89], [1.994, 0.681, 5.927], [9.397, 4.352, 7.58], [2.926, 6.93, 13.925], [1.659, 10.49, 15.772], [2.89, 4.314, 10.513], [3.964, 5.726, 14.192], [9.255, 0.542, 12.195], [5.011, 2.874, 6.292], [5.503, 6.865, 5.991], [4.252, 7.87, 5.999], [5.947, 0.135, 17.843], [3.326, 7.769, 12.502], [0.714, 1.532, 10.734], [9.069, 6.907, 8.305], [4.816, 9.271, 5.283], [6.851, 4.853, 11.959], [5.2, 6.84, 11.0], [7.414, 3.429, 11.418], [2.5, 8.381, 8.348], [2.096, 2.129, 6.683], [8.59, 2.023, 6.484], [10.1, 1.837, 11.92], [5.71, 4.23, 5.71], [5.738, 3.947, 8.975], [6.517, 6.44, 11.886], [9.01, 3.132, 11.652], [5.812, 0.811, 11.588], [3.281, 8.139, 14.992], [1.685, 7.072, 7.812], [0.053, 6.23, 6.074], [9.991, 10.393, 6.2], [1.025, 9.971, 6.426], [9.657, 8.292, 10.36], [6.66, 10.376, 8.662], [6.28, 5.552, 6.498], [3.852, 8.416, 7.466], [5.303, 1.534, 5.41], [3.381, 3.003, 6.258], [5.571, 2.79, 7.836], [1.128, 8.597, 5.597], [2.905, 3.708, 11.969], [5.718, 0.02, 5.857], [2.946, 6.941, 5.506], [9.536, 3.912, 17.989], [6.946, 9.468, 16.664], [6.357, 9.196, 21.897], [2.645, 3.815, 17.586], [9.955, 3.516, 15.527], [6.354, 3.949, 21.898], [8.724, 10.396, 17.328], [8.107, 3.623, 23.709], [8.106, 8.874, 23.71], [4.604, 5.063, 22.192], [7.08, 4.256, 14.6], [10.183, 1.53, 18.729], [9.756, 3.152, 19.768], [9.855, 9.197, 21.893], [1.113, 1.181, 23.657], [8.105, 10.312, 22.183], [3.745, 4.427, 15.756], [3.194, 3.75, 19.438], [7.641, 6.977, 19.681], [9.858, 1.222, 21.702], [4.607, 1.181, 23.656], [2.853, 3.95, 21.899], [4.408, 5.27, 19.696], [9.068, 8.086, 18.99], [4.607, 10.311, 22.184], [4.499, 10.473, 20.071], [1.104, 3.621, 23.717], [8.468, 8.412, 15.425], [1.099, 9.943, 19.912], [6.356, 6.473, 21.707], [2.855, 7.727, 23.288], [7.956, 10.387, 20.094], [2.855, 2.474, 23.284], [6.611, 2.528, 15.134], [9.856, 2.476, 23.285], [1.345, 6.606, 14.039], [6.756, 3.969, 18.536], [1.101, 8.874, 23.711], [1.106, 5.062, 22.191], [9.6, 10.021, 19.087], [5.072, 2.738, 19.209], [2.858, 1.227, 21.696], [5.313, 4.751, 17.07], [9.403, 1.994, 16.647], [4.601, 3.621, 23.712], [4.951, 6.662, 18.023], [2.903, 9.713, 19.171], [9.859, 3.946, 21.898], [8.098, 1.184, 23.654], [1.174, 4.051, 19.982], [1.112, 6.434, 23.66], [1.104, 10.313, 22.183], [7.719, 2.503, 19.603], [2.86, 6.477, 21.704], [2.854, 9.201, 21.902], [9.855, 6.473, 21.707], [8.107, 6.433, 23.662], [5.947, 7.848, 19.268], [6.25, 1.033, 19.557], [6.354, 1.224, 21.698], [4.607, 8.871, 23.71], [6.356, 7.725, 23.289], [2.428, 9.937, 17.176], [8.099, 4.972, 20.095], [9.856, 7.729, 23.286], [0.65, 7.062, 16.756], [7.264, 2.749, 17.007], [6.354, 2.476, 23.282], [8.108, 5.063, 22.189], [4.606, 6.43, 23.666], [1.958, 4.0, 14.944], [9.444, 6.007, 15.013], [0.672, 1.166, 16.13], [8.266, 1.349, 14.974], [2.274, 7.849, 16.674], [3.196, 7.918, 18.482], [0.654, 4.778, 16.809], [6.372, 9.979, 12.319], [7.189, 6.265, 15.302], [0.546, 2.422, 13.088], [2.776, 2.276, 13.484], [3.173, 6.25, 16.75], [6.6, 7.126, 13.323], [5.875, 7.728, 16.503], [2.772, 0.33, 14.639], [0.874, 9.114, 15.385], [0.124, 4.55, 13.603], [4.565, 2.741, 14.948], [6.172, 10.227, 15.011], [10.14, 7.663, 14.951], [8.15, 9.997, 13.626], [4.5, 9.631, 13.742], [7.142, 5.955, 18.024]]}, "structure_after_r2SCAN": {"cell_angstrom": [10.5, 10.5, 29.0], "elements": "O Si O Si O O O O O O Si O Si O O O O Si O Si O O O Si O O Si O O O O Si Si Si O O Si O Si O O O O O O O Si Si Si O Si O Si Si O Si O O O O Si O Si Si O O O O O O Si O O Hf O O O O O O O Hf O O Hf O O Hf Hf Hf Hf O O O O O Hf O O O O O Hf O Hf Hf Hf O Hf O Hf Hf O O O Hf O Hf Hf O O O O Hf O O O O O O Hf O O Hf O O Hf O O Hf Hf O O O O O Ti O Dy O Dy O Dy O O O O O Dy O O Ti Dy Dy O", "tags": "100011000101101101011011100110011111000111001110001001111000010000000100112112122211122211122211212112212121122112112112212212222112221121122211111111111111111111111", "positions_angstrom": [[1.555, 3.833, 9.593], [8.499, 0.38, 6.507], [6.005, 5.307, 8.099], [9.253, 5.872, 7.042], [4.316, 0.866, 12.114], [7.036, 3.508, 9.824], [2.183, 1.842, 8.287], [8.112, 10.235, 7.95], [0.698, 2.908, 6.367], [6.972, 8.754, 9.24], [9.8, 2.844, 7.214], [7.917, 6.999, 10.865], [1.026, 2.305, 9.329], [5.594, 0.103, 7.48], [2.79, 5.955, 10.45], [6.576, 2.23, 12.117], [1.512, 9.627, 7.956], [9.627, 7.342, 11.563], [10.091, 1.973, 8.55], [8.344, 7.878, 9.438], [4.351, 3.995, 9.814], [7.318, 10.379, 5.494], [6.173, 0.754, 9.919], [3.668, 7.218, 10.849], [9.62, 8.192, 12.938], [7.854, 5.862, 6.209], [1.434, 7.113, 6.192], [10.278, 5.933, 11.656], [3.075, 8.383, 9.87], [1.994, 0.681, 5.927], [9.397, 4.352, 7.58], [3.008, 6.856, 13.787], [1.649, 10.366, 15.503], [2.862, 4.338, 10.455], [4.104, 5.696, 14.024], [9.199, 0.501, 11.97], [5.011, 2.874, 6.292], [5.503, 6.865, 5.991], [4.252, 7.87, 5.999], [5.864, 0.251, 17.447], [3.423, 7.724, 12.396], [0.76, 1.569, 10.716], [9.069, 6.907, 8.305], [4.816, 9.271, 5.283], [6.891, 4.915, 11.891], [5.261, 6.843, 10.806], [7.436, 3.466, 11.397], [2.5, 8.381, 8.348], [2.096, 2.129, 6.683], [8.59, 2.023, 6.484], [10.068, 1.801, 11.859], [5.71, 4.23, 5.71], [5.738, 3.947, 8.975], [6.554, 6.498, 11.742], [9.024, 3.144, 11.608], [5.829, 0.84, 11.528], [3.287, 8.074, 14.861], [1.685, 7.072, 7.812], [0.053, 6.23, 6.074], [9.991, 10.393, 6.2], [1.025, 9.971, 6.426], [9.681, 8.373, 10.265], [6.66, 10.376, 8.662], [6.28, 5.552, 6.498], [3.852, 8.416, 7.466], [5.303, 1.534, 5.41], [3.381, 3.003, 6.258], [5.571, 2.79, 7.836], [1.128, 8.597, 5.597], [2.715, 3.806, 11.935], [5.718, 0.02, 5.857], [2.946, 6.941, 5.506], [9.296, 4.027, 17.697], [6.864, 9.355, 16.584], [6.324, 9.435, 21.433], [2.87, 3.649, 17.292], [10.122, 3.609, 15.374], [6.322, 4.188, 21.434], [8.662, 10.42, 16.952], [8.075, 3.862, 23.245], [8.074, 9.113, 23.246], [4.572, 5.302, 21.728], [6.928, 4.148, 14.426], [10.215, 1.638, 18.252], [9.775, 3.178, 19.408], [9.823, 9.436, 21.429], [1.081, 1.42, 23.193], [8.073, 10.551, 21.72], [3.874, 4.303, 15.5], [3.349, 3.755, 19.146], [7.791, 7.15, 19.152], [9.826, 1.461, 21.238], [4.575, 1.42, 23.192], [2.821, 4.189, 21.435], [4.375, 5.408, 19.371], [9.281, 8.199, 18.572], [4.575, 10.55, 21.72], [4.481, 10.66, 19.629], [1.072, 3.86, 23.253], [8.43, 8.275, 15.315], [1.098, 10.138, 19.531], [6.324, 6.712, 21.243], [2.823, 7.966, 22.824], [7.954, 10.522, 19.636], [2.823, 2.713, 22.82], [6.597, 2.346, 14.777], [9.824, 2.715, 22.821], [1.451, 6.488, 13.885], [7.116, 4.116, 18.005], [1.069, 9.113, 23.247], [1.073, 5.3, 21.727], [9.618, 10.16, 18.667], [5.184, 2.916, 18.808], [2.826, 1.466, 21.232], [5.458, 4.882, 16.773], [9.415, 1.997, 16.203], [4.569, 3.86, 23.248], [4.926, 6.718, 17.633], [2.908, 9.723, 18.889], [9.827, 4.185, 21.434], [8.066, 1.423, 23.19], [1.159, 4.157, 19.351], [1.08, 6.672, 23.196], [1.072, 10.552, 21.719], [7.78, 2.668, 19.322], [2.828, 6.716, 21.24], [2.822, 9.44, 21.438], [9.823, 6.712, 21.243], [8.075, 6.672, 23.198], [6.176, 8.133, 18.536], [6.254, 1.234, 19.085], [6.322, 1.462, 21.234], [4.575, 9.11, 23.246], [6.324, 7.964, 22.825], [2.389, 9.909, 16.936], [8.065, 5.211, 19.674], [9.824, 7.968, 22.822], [0.579, 6.854, 16.508], [7.292, 2.594, 16.657], [6.322, 2.715, 22.818], [8.075, 5.302, 21.725], [4.574, 6.669, 23.202], [2.09, 3.906, 14.75], [9.318, 5.94, 14.497], [0.635, 1.05, 15.72], [8.382, 1.393, 14.539], [2.19, 7.751, 16.432], [3.224, 7.914, 18.187], [0.872, 4.65, 16.797], [6.399, 9.994, 12.208], [7.104, 6.209, 15.04], [0.499, 2.323, 13.058], [2.73, 2.164, 13.324], [3.097, 6.124, 16.545], [6.565, 7.261, 13.138], [5.683, 7.713, 16.041], [2.778, 0.178, 14.387], [0.881, 8.953, 15.236], [0.31, 4.55, 13.393], [4.555, 2.579, 14.711], [6.28, 10.218, 14.856], [10.037, 7.515, 14.823], [8.184, 9.912, 13.478], [4.592, 9.549, 13.652], [7.395, 6.143, 17.468]]}, "notes_on_the_results": {"known_limit": "Where our DFT code holds a lanthanide's 4f shell in the core, it uses pslibrary's PAW files with an added f projector. That projector was set by agreement with VASP, so a repeat in VASP isn't wholly independent. "}, "run_times": ["melt and quench of 2 cells with the learned potential PET-MAD, 64 runs (165 atoms): 1,990 to 5,839 s each on 4 vCPUs (AMD EPYC, Intel Xeon).", "r²SCAN relaxation in our DFT code, 128 runs (165 atoms): 114 to 1,464 s each on 16 vCPUs (AMD EPYC, Intel Xeon).", "HSE06 single point in our DFT code, 4 runs (165 atoms): 517 to 882 s each on 16 vCPUs (AMD EPYC)."]}